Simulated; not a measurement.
{"formula": "K3CdNi2F9", "space_group": "P-3m1", "property": "altermagnetism and spin splitting", "method": {"name": "r²SCAN+U (U = 2.4 eV on Ni)", "program": "dft", "known_error": "Its classing of a given order agreed with a second analysis for all 137 antiferromagnets in our tests, so it is as sure as the calculated order and structure."}, "notes": ["In the calculated order, spins are opposed in all of the Ni–Ni pairs at 4.05 Å and in none at 5.83 Å. The real crystal's pattern can be another.", "The remaining notes are on the crystal's structure and ground state.", "In our tests on five chlorides and bromides, the gap in r²SCAN with a U was up to 1.5 eV too narrow. We have tested no fluoride, whose gap may be several eV too narrow.", "r²SCAN+U can choose the wrong magnetic order, or give one to a crystal that really has none."], "values": {"is_altermagnet": false, "largest_spin_moment_within_a_sphere_μB": 1.74}, "structure": {"cell": {"a": 5.828, "c": 7.197}, "sites": [["K", "1a", 0, 0, 0], ["K", "2d", "1/3", "2/3", 0.3237], ["Cd", "1b", 0, 0, 0.5], ["Ni", "2d", "1/3", "2/3", 0.8436], ["F", "3e", 0.5, 0, 0], ["F", "6i", 0.1742, 0.8258, 0.6811]], "relaxed_in": "r²SCAN+U (U = 2.4 eV on Ni)", "starting_structure": "a calculated one from the Alexandria database"}, "ground_state": {"method": "r²SCAN+U", "program": "dft", "energy_above_hull_meV_per_atom": 11, "magnetic_order": "antiferromagnetic"}, "notes_on_the_results": {"notes": ["It isn't an altermagnet, since an inversion takes one spin's atoms to the other's, which makes the two spins' bands the same at every k-point. None of the orders that were searched is one."]}}